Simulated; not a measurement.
{"formula": "Ba2Pt7Al12", "space_group": "P-6", "property": "plasma frequency and Fermi velocity", "method": {"name": "r²SCAN", "program": "The DFT code and BoltzTraP2 26.3.1", "known_error": "In our tests on 28 metals, its plasma frequencies missed the measured ones by 13% in the median and were mostly too high, most of all in the magnets Fe and FeSn, at 1.7 and 2.6 times the measured."}, "notes": ["BoltzTraP2 interpolated the bands from 464 irreducible k-points. The sums over the Fermi surface are at 300 K, without spin–orbit coupling. The plasma frequency is Drude's, unscreened. All electrons are taken to have one mean free path λ, which isn't calculated. Correlations that make electrons heavier are left out."], "structure": {"cell": {"a": 10.109, "c": 4.225}, "sites": [["Ba", "1a", 0, 0, 0], ["Ba", "1d", "1/3", "2/3", 0.5], ["Pt", "1e", "2/3", "1/3", 0], ["Pt", "3j", 0.0205, 0.4411, 0], ["Pt", "3k", 0.257, 0.2463, 0.5], ["Al", "3j", 0.1391, 0.7533, 0], ["Al", "3j", 0.3823, 0.2094, 0], ["Al", "3k", 0.018, 0.2808, 0.5], ["Al", "3k", 0.5442, 0.4189, 0.5]], "relaxed_in": "r²SCAN", "starting_structure": "a calculated one from the Alexandria database"}, "values": {"plasma_frequency_eV": 3.4, "rms_fermi_velocity_1e5_m_per_s": 4.61, "resistivity_times_mean_free_path_1e-16_ohm_m2": 22.1, "lowest_plasma_frequency_eV": 1.97, "highest_plasma_frequency_eV": 5.18, "resistivity_times_mean_free_path_along_best_axis_1e-16_ohm_m2": 10.9, "resistivity_times_mean_free_path_along_worst_axis_1e-16_ohm_m2": 45.9}, "ground_state": {"method": "r²SCAN", "program": "dft", "energy_above_hull_meV_per_atom": 36, "magnetic_order": "none"}, "notes_on_the_results": {"notes": ["The plasma frequency is 1.97 eV in the ab plane and 5.18 along c, with a root mean square of 3.40. On their own k-mesh, these sums have 0.37 states per eV and atom at the Fermi level.", "The resistivity times λ is 45.9 × 10⁻¹⁶ Ω m² in the ab plane and 10.9 along c, with a harmonic mean of 22.1."]}, "run_times": {"this_property": ["r²SCAN single point with band energies, 7 runs (21 atoms, 144 k-points): from 14 s (bands at 30 k-points) to 59 s (bands at 320 k-points) on 16 vCPUs (AMD EPYC), summing to 4.3 min.", "BoltzTraP2, band interpolation and Boltzmann transport, 4 runs (21 atoms): from 3 s (11 bands, 30 irreducible k-points) to 5 s (12 bands, 464 irreducible k-points) on 4 vCPUs (AMD EPYC), summing to 16 s.", "Together these used 69 vCPU-minutes."]}}